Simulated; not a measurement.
{"formula": "Sr2OClF", "space_group": "C2/m", "property": "refractive index and optical absorption", "method": {"name": "r²SCAN by independent particles, moved to HSE06's gap, without excitons, local fields, phonons or spin–orbit coupling", "program": "dft", "known_error": "In our tests on 54 crystals with direct gaps over 1.2 eV, it missed the refractive index measured below the gap by 3% on average, while Abbe numbers were about a quarter too high, and absorption near the edge was often only half the measured."}, "notes": ["The remaining notes are on the crystal's structure and ground state.", "The gap in r²SCAN is typically 20 to 30% too narrow, by our tests."], "values": {"refractive_index_at_long_wavelengths": 1.64, "electronic_permittivity": 2.7, "refractive_index_at_589_nm": 1.67, "refractive_index_at_589_nm_by_polarisation": {"at 19° from c": 1.64, "along b": 1.67, "at 58° from a": 1.69}, "birefringence_at_long_wavelengths": 0.045, "birefringence_at_589_nm": 0.046, "abbe_number": 44, "onset_of_direct_absorption_at_1_per_μm_eV": 4.86, "onset_above_band_gap_eV": 0.33, "onset_of_direct_absorption_at_10_per_μm_eV": 6.33, "direct_absorption_at_589_nm_per_μm": 0, "efficiency_of_an_ideal_solar_cell_0.5_μm_thick_by_direct_absorption_percent": 0.0}, "structure": {"cell": {"a": 13.879, "b": 4.126, "c": 10.003, "beta": 129.05}, "sites": [["Sr", "4i", 0.0693, 0, 0.3198], ["Sr", "4i", 0.3191, 0, 0.9344], ["O", "4i", 0.1344, 0, 0.9105], ["Cl", "4i", 0.3224, 0, 0.3936], ["F", "4i", 0.4315, 0, 0.8083]], "relaxed_in": "r²SCAN", "starting_structure": "a calculated one from the Alexandria database"}, "ground_state": {"method": "r²SCAN", "program": "dft", "energy_above_hull_meV_per_atom": 76, "magnetic_order": "none"}, "notes_on_the_results": {"notes": ["Every transition is moved up by 0.92 eV, which makes the least direct gap 4.65 eV, as in HSE06. The band gap in HSE06 is 4.53 eV, and without phonons nothing is absorbed between the two.", "The transition across r²SCAN's least direct gap, at Γ, is weak: its Kane energy 2|p|²/m is 0.38 eV, as a mean over polarisations. The first transition at that point whose mean Kane energy is 1 eV or more lies 2.47 eV higher.", "Some polarisation reaches 1 per μm at 4.71 eV, and at 5.27 eV all of them do, a spread of 0.57 eV. The first polarisation lies at 19° from a and the last nearly perpendicular to the ab plane, 79° apart.", "Up to 12 eV, the mean ε₂, smoothed by 0.1 eV, has peaks of 3.2 at 9.5 eV and 3.5 at 10.8 eV.", "The onsets share the error of HSE06's gap. In our tests on crystals other than halides to which it gave 4 to 6 eV, HSE06 missed 14 measured band gaps by 0.4 eV on average, nearly always too narrow, and 28 edges of absorption by as much, either way."]}, "run_times": {"this_property": ["HSE06 single point with band energies (10 atoms, 24 k-points, bands at 1 k-point): 12 s on 16 vCPUs (Intel Xeon).", "r²SCAN single point with independent-particle optics (10 atoms, 81 k-points, 103 bands, k·p interpolation between the k-points): 1.7 min on 4 vCPUs (Intel Xeon).", "r²SCAN single point with independent-particle optics (10 atoms, 81 k-points, 1 k-point for the optics, 42 empty bands): 22 s on 4 vCPUs (Intel Xeon).", "Together these used 11 vCPU-minutes."]}}